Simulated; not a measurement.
{"formula": "Eu2ZnCoO2Se2", "space_group": "P3m1", "property": "band gap", "method": {"name": "HSE06, without phonons or spin–orbit coupling", "program": "our DFT code", "known_error": "In our tests on three rock-salt chalcogenides of divalent europium, HSE06's gap was 1 to 1.5 eV narrower than the measured one, and we have no test on its other compounds."}, "notes": ["With divalent europium this gap depends on the code: VASP's is usually about 0.3 eV narrower than our DFT code's.", "HSE06 can hold up moments and open a false gap in a compound that is really a metal, as many with one d electron or a mixed valence are.", "HSE06 with spin–orbit coupling isn't set up here for magnets.", "The remaining notes are on the crystal's structure and ground state.", "r²SCAN can make the volume of a compound of divalent Eu 5% too small.", "r²SCAN can give a metal moments that are too large, or that the real one lacks, and can choose the wrong order.", "r²SCAN puts the magnetic metals Cr, Fe and Co too low in energy beside many of their compounds, so this crystal's energy above the hull may be too high."], "caution": "The crystal's structure or ground state is in some doubt; see the notes after the results.", "structure": {"cell": {"a": 3.963, "c": 11.326}, "sites": [["Eu", "1a", 0, 0, 0], ["Eu", "1b", "1/3", "2/3", 0.4717], ["Zn", "1c", "2/3", "1/3", 0.7065], ["Co", "1c", "2/3", "1/3", 0.2097], ["O", "1c", "2/3", "1/3", 0.0428], ["O", "1c", "2/3", "1/3", 0.5389], ["Se", "1a", 0, 0, 0.2843], ["Se", "1b", "1/3", "2/3", 0.79]], "relaxed_in": "r²SCAN", "starting_structure": "a calculated one from the Open Quantum Materials Database"}, "values": {"band_gap_eV": 0.88, "gap_type": "direct", "valence_top_at": "H", "conduction_bottom_at": "H", "least_direct_gap_eV": 0.88, "band_gap_with_spin_orbit_eV": null}, "ground_state": {"method": "r²SCAN", "program": "our DFT code", "energy_above_hull_meV_per_atom": 37, "band_gap_eV": 0.0, "magnetic_order": "ferrimagnetic", "kind_of_order_is_decided_in_this_method": false}, "notes_on_the_results": {"notes": ["Both edges belong to the majority spin.", "The valence bands are as high at K, to within 0.01 eV.", "The structure was relaxed as a metal's, since r²SCAN leaves it no gap.", "The remaining notes are on the crystal's structure and ground state.", "The magnetic order is undecided, since the lowest states are too close to rank with confidence.", "r²SCAN puts europium's filled 4f states too high, which often closes a gap, and then makes its magnetic order unreliable. In that functional the crystal's electrons nearly fill whole bands, so the real one may well be a semiconductor."]}, "run_times": {"this_property": ["Our DFT code, HSE06 single point with band energies, 3 runs (8 atoms, 144 k-points, spin-polarised): from 5.2 min (bands at 4 k-points) to 11 min (bands at 8 k-points) on 16 vCPUs (Intel Xeon), summing to 26 min.", "Our DFT code, PBEsol+U single point (8 atoms, 36 k-points, spin-polarised): 39 s on 4 vCPUs (Intel Xeon).", "Our DFT code, PBEsol+U search for the lowest filling of the orbitals (8 atoms, 36 k-points, spin-polarised, light settings): 46 s on 4 vCPUs (Intel Xeon).", "Our DFT code, PBEsol+U single point (8 atoms, 36 k-points, spin-polarised): 10 s on 4 vCPUs (Intel Xeon).", "Together these used 7.0 vCPU-hours."]}}